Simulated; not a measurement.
{"formula": "C12H22O6Zn", "space_group": "P-1", "property": "band gap", "method": {"name": "HSE06, without phonons or spin–orbit coupling, but for the values that name the coupling", "program": "dft", "known_error": "In our tests on crystals of molecules or rare-gas atoms, HSE06's gap was 2 to 4.6 eV narrower than our G₀W₀'s and 3.8 narrower than one measured band gap, though 0.3 above one edge of absorption."}, "notes": ["Coordinates of k are in the reciprocal axes of the conventional cell."], "structure": {"cell": {"a": 5.266, "b": 7.149, "c": 10.279, "alpha": 69.46, "beta": 81.49, "gamma": 76.5}, "sites": [["Zn", "1a", 0, 0, 0], ["H", "2i", 0.0165, 0.4728, 0.8628], ["H", "2i", 0.162, 0.7075, 0.5188], ["H", "2i", 0.1798, 0.0343, 0.5633], ["H", "2i", 0.2832, 0.5103, 0.931], ["H", "2i", 0.2584, 0.5336, 0.4238], ["H", "2i", 0.2517, 0.1591, 0.2913], ["H", "2i", 0.3434, 0.3688, 0.8129], ["H", "2i", 0.3707, 0.1676, 0.0483], ["H", "2i", 0.4002, 0.3725, 0.2266], ["H", "2i", 0.4393, 0.7237, 0.3954], ["H", "2i", 0.4471, 0.2048, 0.4], ["C", "2i", 0.0761, 0.8292, 0.3002], ["C", "2i", 0.1473, 0.0358, 0.6693], ["C", "2i", 0.212, 0.4034, 0.8979], ["C", "2i", 0.2413, 0.6914, 0.4182], ["C", "2i", 0.337, 0.9099, 0.7611], ["C", "2i", 0.4282, 0.2135, 0.2939], ["O", "2i", 0.153, 0.8118, 0.1819], ["O", "2i", 0.1943, 0.2221, 1.0131], ["O", "2i", 0.3302, 0.8946, 0.8888]], "relaxed_in": "r²SCAN+rVV10", "starting_structure": "a measured one from the Crystallography Open Database"}, "values": {"band_gap_eV": 4.26, "gap_type": "indirect", "valence_top_at": "zone-boundary point k = (0.5, 0.5, 0.5)", "conduction_bottom_at": "zone-boundary point k = (0, 0, 0.5)", "least_direct_gap_eV": 4.35, "least_direct_gap_at": "zone-boundary point k = (0.5, 0.5, 0.5)", "band_gap_with_spin_orbit_eV": 4.26}, "ground_state": {"method": "r²SCAN+rVV10", "program": "dft", "energy_above_hull_meV_per_atom": 138, "band_gap_eV": 3.29, "magnetic_order": "none"}, "notes_on_the_results": {"notes": ["Spin–orbit coupling doesn't change the gap in r²SCAN on this structure, and so is taken not to change HSE06's.", "The remaining notes are on the crystal's structure and ground state.", "Its volume ends 6% smaller than in the measured structure from which it began. The calculation leaves out thermal and zero-point expansion."]}, "run_times": {"this_property": ["HSE06 single point with band energies (41 atoms, 18 k-points, bands at 7 k-points): 18 s on 16 vCPUs (AMD EPYC).", "r²SCAN single point, 2 runs (41 atoms): 5 s (30 k-points) and 9 s (120 k-points) on 16 vCPUs (AMD EPYC).", "r²SCAN single point with band energies, 2 runs (41 atoms, 30 k-points): 7 s (bands at 30 k-points) and 16 s (bands at 116 k-points) on 16 vCPUs (AMD EPYC).", "r²SCAN+SOC single point with band energies (41 atoms, 30 k-points, with a search for the band edges over many further k-points): 17 s on 16 vCPUs (AMD EPYC).", "Together these used 19 vCPU-minutes.", "Of these, the runs added for a study of the band edges with spin–orbit coupling (methods run: r²SCAN, r²SCAN+SOC) used 14 vCPU-minutes.", "A calculation may also rest on runs that weren't added for it."]}}